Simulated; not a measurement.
{"formula": "KNa3Cd4F12", "space_group": "Im-3", "property": "Bader charges", "method": {"name": "r²SCAN, with Bader's analysis of the density", "program": "our DFT code", "known_error": "In our tests on over 100 crystals, our DFT code's and VASP's mean charges of an element differed by 0.01 e in the median, and by about 0.3 e at most, in perchlorates, where our DFT code's match a calculation with all the electrons."}, "notes": ["A Bader charge is not an oxidation state: in a salt it's usually smaller, and in an alloy it also counts how the atoms share the space.", "Our own script averages the atoms' charges, and gives any maximum of the density on a bond between two like atoms of a non-metal or metalloid to those atoms.", "The remaining notes are on the crystal's structure and ground state.", "The gap of a halide in r²SCAN is typically 25 to 35% too narrow, by our tests."], "structure": {"cell": {"a": 8.39}, "sites": [["K", "2a", 0, 0, 0], ["Na", "6b", 0, 0.5, 0.5], ["Cd", "8c", 0.25, 0.25, 0.25], ["F", "24g", 0, 0.1821, 0.3042]], "relaxed_in": "r²SCAN", "starting_structure": "a calculated one from the Alexandria database"}, "values": {"mean_charges_e": {"K": 0.9, "Na": 0.91, "Cd": 1.49, "F": -0.8}, "mean_basin_volumes_Å3": {"K": 18.9, "Na": 9.2, "Cd": 14.2, "F": 16.0}}, "ground_state": {"method": "r²SCAN", "program": "our DFT code", "energy_above_hull_meV_per_atom": 28, "magnetic_order": "none"}, "run_times": {"this_property": ["Our DFT code, r²SCAN single point with Bader charges (20 atoms, 5×5×5 k-mesh): 16 s on 4 vCPUs (Intel Xeon)."]}}